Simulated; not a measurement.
{"formula": "Li3AuS2", "space_group": "Ibam", "property": "infrared spectrum", "method": {"name": "r²SCAN, from the harmonic vibrations at Γ and the Born charges", "program": "dft", "known_error": "In our tests of r²SCAN on 200 measured infrared and Raman lines of 41 crystals, half of the frequencies were within 1.6% and nine in ten within 7%, soft ones worst, but no intensity was compared with a measurement."}, "notes": ["By symmetry, the optical modes are 3Ag + 5B1g + 3B2g + 4B3g, seen in Raman spectra alone; 4B1u + 5B2u + 6B3u, seen in infrared spectra alone; and 3Au, seen in neither.", "Only a few kinds of bond are examined in naming a mode's motion, so it may also stretch others.", "The lines are at their harmonic, transverse frequencies. Stability away from Γ wasn't calculated. Intensities are areas, averaged over directions and for a mole of the formula as it's written. A relative one has the largest as 100, and is null where symmetry forbids the line. Brackets give the direction of the field that is absorbed. Only the main shares of the kinetic energy are given.", "The values leave out spin–orbit coupling.", "The remaining notes are on the crystal's structure and ground state.", "The gap in r²SCAN is typically 20 to 30% too narrow, by our tests.", "With spin–orbit coupling a gap in r²SCAN is usually too narrow, so it needn't be nearer the real one than the gap without."], "caution": "The crystal's structure or ground state is in some doubt; see the notes after the results.", "structure": {"cell": {"a": 5.786, "b": 11.268, "c": 6.295}, "sites": [["Li", "4a", 0, 0, 0.25], ["Li", "8g", 0, 0.2723, 0.25], ["Au", "4d", 0.5, 0, 0], ["S", "8j", 0.2069, 0.1411, 0]], "relaxed_in": "r²SCAN", "starting_structure": "a measured one from the Crystallography Open Database"}, "values": {"infrared_active_lines": 15, "strongest_line_cm-1": 331, "its_intensity_km_per_mol": 670, "total_intensity_km_per_mol": 2272, "highest_polar_longitudinal_frequency_cm-1": 428, "lines": [{"frequency_cm-1": 62, "symmetry": "B3u (∥ a)", "relative_intensity": 0, "raman_active": false, "kinetic_energy": "Au 92%", "motion": "shifts AuS₂ groups"}, {"frequency_cm-1": 63, "symmetry": "B2u (∥ b)", "relative_intensity": 0, "raman_active": false, "kinetic_energy": "Au 91%", "motion": "shifts AuS₂ groups"}, {"frequency_cm-1": 63, "symmetry": "Au", "relative_intensity": null, "raman_active": false, "kinetic_energy": "Au 99%", "motion": "shifts AuS₂ groups"}, {"frequency_cm-1": 94, "symmetry": "B1u (∥ c)", "relative_intensity": 0, "raman_active": false, "kinetic_energy": "S 50%, Au 30%, Li 20%", "motion": "bends AuS₂ groups"}, {"frequency_cm-1": 125, "symmetry": "B3u (∥ a)", "relative_intensity": 0, "raman_active": false, "kinetic_energy": "S 65%, Li 18%, Au 17%", "motion": "bends AuS₂ groups"}, {"frequency_cm-1": 136, "symmetry": "B2u (∥ b)", "relative_intensity": 0, "raman_active": false, "kinetic_energy": "S 61%, Au 23%, Li 16%", "motion": "bends AuS₂ groups"}, {"frequency_cm-1": 169, "symmetry": "B3g", "relative_intensity": null, "raman_active": true, "kinetic_energy": "S 77%, Li 23%", "motion": "turns AuS₂ groups"}, {"frequency_cm-1": 174, "symmetry": "B1g", "relative_intensity": null, "raman_active": true, "kinetic_energy": "S 95%", "motion": "turns AuS₂ groups"}, {"frequency_cm-1": 181, "symmetry": "Au", "relative_intensity": null, "raman_active": false, "kinetic_energy": "S 76%, Li 23%", "motion": "bends AuS₂ groups"}, {"frequency_cm-1": 195, "symmetry": "Ag", "relative_intensity": null, "raman_active": true, "kinetic_energy": "S 93%", "motion": "turns AuS₂ groups"}, {"frequency_cm-1": 210, "symmetry": "B2g", "relative_intensity": null, "raman_active": true, "kinetic_energy": "S 93%", "motion": "turns AuS₂ groups"}, {"frequency_cm-1": 229, "symmetry": "B3u (∥ a)", "relative_intensity": 1, "raman_active": false, "kinetic_energy": "Li 90%"}, {"frequency_cm-1": 233, "symmetry": "B3g", "relative_intensity": null, "raman_active": true, "kinetic_energy": "Li 83%, S 17%"}, {"frequency_cm-1": 237, "symmetry": "B1u (∥ c)", "relative_intensity": 0, "raman_active": false, "kinetic_energy": "Li 100%"}, {"frequency_cm-1": 251, "symmetry": "B2g", "relative_intensity": null, "raman_active": true, "kinetic_energy": "Li 97%"}, {"frequency_cm-1": 251, "symmetry": "B1u (∥ c)", "relative_intensity": 9, "raman_active": false, "kinetic_energy": "Li 98%"}, {"frequency_cm-1": 265, "symmetry": "B3u (∥ a)", "relative_intensity": 68, "raman_active": false, "kinetic_energy": "Li 75%, S 23%"}, {"frequency_cm-1": 271, "symmetry": "Ag", "relative_intensity": null, "raman_active": true, "kinetic_energy": "Li 82%, S 18%"}, {"frequency_cm-1": 278, "symmetry": "B2u (∥ b)", "relative_intensity": 73, "raman_active": false, "kinetic_energy": "Li 71%, S 27%"}, {"frequency_cm-1": 284, "symmetry": "B3g", "relative_intensity": null, "raman_active": true, "kinetic_energy": "Li 98%"}, {"frequency_cm-1": 297, "symmetry": "Au", "relative_intensity": null, "raman_active": false, "kinetic_energy": "Li 77%, S 23%"}, {"frequency_cm-1": 301, "symmetry": "B1g", "relative_intensity": null, "raman_active": true, "kinetic_energy": "Li 53%, S 47%"}, {"frequency_cm-1": 312, "symmetry": "B2g", "relative_intensity": null, "raman_active": true, "kinetic_energy": "Li 96%"}, {"frequency_cm-1": 331, "symmetry": "B1u (∥ c)", "relative_intensity": 100, "raman_active": false, "kinetic_energy": "Li 75%, S 25%"}, {"frequency_cm-1": 340, "symmetry": "B1g", "relative_intensity": null, "raman_active": true, "kinetic_energy": "Li 96%"}, {"frequency_cm-1": 353, "symmetry": "B2u (∥ b)", "relative_intensity": 47, "raman_active": false, "kinetic_energy": "S 67%, Li 23%", "motion": "stretches Au–S antisymmetrically"}, {"frequency_cm-1": 355, "symmetry": "B3u (∥ a)", "relative_intensity": 40, "raman_active": false, "kinetic_energy": "S 75%", "motion": "stretches Au–S antisymmetrically"}, {"frequency_cm-1": 356, "symmetry": "B3g", "relative_intensity": null, "raman_active": true, "kinetic_energy": "Li 96%"}, {"frequency_cm-1": 362, "symmetry": "Ag", "relative_intensity": null, "raman_active": true, "kinetic_energy": "S 89%", "motion": "stretches Au–S symmetrically"}, {"frequency_cm-1": 366, "symmetry": "B2u (∥ b)", "relative_intensity": 0, "raman_active": false, "kinetic_energy": "Li 82%"}, {"frequency_cm-1": 375, "symmetry": "B1g", "relative_intensity": null, "raman_active": true, "kinetic_energy": "S 53%, Li 47%"}, {"frequency_cm-1": 379, "symmetry": "B3u (∥ a)", "relative_intensity": 1, "raman_active": false, "kinetic_energy": "Li 98%"}, {"frequency_cm-1": 406, "symmetry": "B1g", "relative_intensity": null, "raman_active": true, "kinetic_energy": "Li 99%"}]}, "ground_state": {"method": "r²SCAN", "program": "dft", "energy_above_hull_meV_per_atom": 0, "magnetic_order": "none"}, "notes_on_the_results": {"notes": ["The Born charges, as means over directions and each element's atoms, are 1.12 for Li, 0.31 for Au and −1.83 for S. A line's dipole needn't follow from the mean Born charges, since their principal values run from 0.78 to 1.34 for Li and from −0.39 to 1.17 for Au.", "The remaining notes are on the crystal's structure and ground state.", "Learned potentials relaxed some other structures of this formula and put them higher, and DFT didn't calculate them, so one may still be lower."]}, "run_times": {"this_property": ["r²SCAN DFPT Γ-point phonons, permittivity and Born charges with their ground state (12 atoms, 75 k-points, further k-points of its own for the field's response): 29 s on 16 vCPUs (AMD EPYC)."]}}